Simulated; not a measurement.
{"formula": "WMo3Se4S4", "space_group": "P3m1", "property": "effective masses", "method": {"name": "r²SCAN+rVV10 without spin–orbit coupling or phonons, as the bare bands' conductivity masses, averaged over each edge's carriers at 300 K", "program": "The DFT code and BoltzTraP2 26.3.1", "known_error": "In our tests against HSE06 with spin–orbit coupling, r²SCAN's mean masses were 8% off for the electrons of 12 semiconductors and 13% off for the holes of nine, which were mostly too light."}, "notes": ["A carrier's mass is the harmonic mean over directions.", "The distance to the next band is the least at one k-point, among the states within 0.1 eV of the edge.", "Spin–orbit coupling on its heavy atoms can change the masses markedly.", "Values are capped at 50 mₑ. A heavier mass is only rough, and the interpolation's noise can make it far too light.", "The remaining notes are on the crystal's structure and ground state.", "With spin–orbit coupling a gap in r²SCAN+rVV10 is usually too narrow, so it needn't be nearer the real one than the gap without."], "caution": "Some of these results are doubtful; see the notes after them.", "structure": {"cell": {"a": 3.236, "c": 25.564}, "sites": [["W", "1a", 0, 0, 0], ["Mo", "1a", 0, 0, 0.4912], ["Mo", "1b", "1/3", "2/3", 0.25], ["Mo", "1b", "1/3", "2/3", 0.7409], ["Se", "1a", 0, 0, 0.6751], ["Se", "1a", 0, 0, 0.8067], ["Se", "1b", "1/3", "2/3", 0.0661], ["Se", "1b", "1/3", "2/3", 0.9339], ["S", "1a", 0, 0, 0.1899], ["S", "1a", 0, 0, 0.31], ["S", "1b", "1/3", "2/3", 0.4311], ["S", "1b", "1/3", "2/3", 0.5513]], "relaxed_in": "r²SCAN+rVV10", "starting_structure": "a calculated one from the Alexandria database"}, "values": {"electron_mass_mₑ": 0.64, "electron_masses_by_direction_mₑ": {"in the ab plane": 0.43, "along c": "over 50"}, "electron_density_of_states_mass_mₑ": 1.9, "effective_density_of_conduction_states_at_300_K_per_cm3": 6.6e+19, "conduction_bottom_at": "K", "distance_to_the_next_conduction_band_eV": 0.0, "hole_mass_mₑ": 1.1, "hole_masses_by_direction_mₑ": {"in the ab plane": 0.79, "along c": 4.4}, "hole_density_of_states_mass_mₑ": 1.1, "effective_density_of_valence_states_at_300_K_per_cm3": 2.9e+19, "valence_top_at": "Γ", "distance_to_the_next_valence_band_eV": 0.08}, "ground_state": {"method": "r²SCAN+rVV10", "program": "dft", "energy_above_hull_meV_per_atom": 29, "magnetic_order": "none"}, "notes_on_the_results": {"notes": ["Electrons, whose edge lies at K: 0.43 mₑ in the ab plane and over 100000 along c, with a harmonic mean of 0.64. Their density-of-states mass, with all bands and valleys, is 1.91 mₑ. Two bands meet at the edge, to within 5 meV.", "HSE06 puts the valence top at K, so the holes' masses may differ from these.", "With spin–orbit coupling the valence top is at K, so the holes' masses may differ from these.", "The remaining notes are on the crystal's structure and ground state.", "The crystal's relaxation moved far from the starting structure.", "Another structure of this formula, one from the Materials Project in space group P3m1 too but with its atoms arranged differently, lies 15 meV per atom below the crystal.", "At its size, the gap in r²SCAN+rVV10 is typically 20 to 40% too narrow, by our tests, and can be under half the real one."]}, "run_times": {"this_property": ["r²SCAN+rVV10 single point with band energies, 5 runs (12 atoms, 144 k-points): from 8 s (bands at 42 k-points) to 32 s (bands at 320 k-points) on 16 vCPUs, summing to 1.7 min.", "r²SCAN+rVV10 single point with band energies, 2 runs (12 atoms, 144 k-points): 13 s (bands at 1 k-point) and 15 s (bands at 6 k-points) on 4 vCPUs.", "BoltzTraP2, band interpolation and Boltzmann transport (12 atoms, 5 bands, 196 irreducible k-points): 27 s on 4 vCPUs (AMD EPYC).", "Together these used 31 vCPU-minutes."]}}